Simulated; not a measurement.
{"material": "amorphous In₇₄Si₂₆ oxide", "nominal_atomic_percent": {"In": 28.14, "O": 61.98, "Si": 9.89}, "how_its_cells_were_made": "The learned potential PET-MAD-S 1.6 cooled 6 melts of about 100 atoms (starting temperature 3400 to 4000 K) at 76 to 88 K/ps, with its pressure corrected to DFT's, to 45% of their starting temperature, and then to 300 K in a few ps. VASP, in r²SCAN+rVV10 without spin, then relaxed each glass's atoms and volume at 0 K. Springs kept the hot anions from pairing. So fast a quench leaves more disorder than a real glass has, and the composition may really crystallise or unmix.", "cell": "Number 1 of 6. One cell's values scatter about the glass's.", "atoms_in_the_cell": {"In": 28, "O": 62, "Si": 10}, "structure": {"method": "A learned potential's quench, last relaxed in r²SCAN+rVV10 by our DFT code.", "cubic_cell_side_angstrom": 10.882, "positions_angstrom": {"In": [[5.8, 6.34, 0.32], [8.28, 5.13, 3.35], [0.97, 3.43, 10.41], [9.3, 1.55, 2.04], [3.6, 7.98, 2.92], [8.53, 3.84, 0.01], [3.19, 0.1, 5.42], [8.41, 9.24, 5.53], [5.29, 8.82, 6.59], [2.83, 5.33, 1.34], [8.85, 2.13, 4.97], [6.1, 1.18, 7.35], [9.17, 9.49, 1.04], [10.39, 6.35, 6.11], [5.87, 3.85, 2.52], [0.47, 0.22, 6.71], [10.43, 8.78, 8.63], [9.25, 0.78, 9.4], [9.24, 3.42, 7.69], [10.67, 7.45, 3.12], [1.41, 10.83, 10.76], [3.14, 7.63, 9.72], [4.32, 4.74, 7.93], [6.1, 0.14, 3.85], [3.26, 1.9, 2.32], [0.35, 3.97, 2.86], [6.92, 8.88, 9.12], [1.37, 3.51, 6.46]], "O": [[3.68, 8.44, 5.11], [0.97, 7.76, 9.8], [9.98, 8.02, 5.01], [2.33, 1.69, 9.93], [5.25, 8.36, 10.45], [6.41, 4.92, 4.36], [7.39, 5.0, 1.3], [10.14, 0.42, 0.45], [10.6, 8.02, 1.02], [2.4, 1.46, 7.08], [3.19, 9.8, 10.46], [6.2, 2.54, 5.72], [10.19, 10.18, 2.9], [2.0, 3.32, 1.49], [1.72, 3.78, 4.43], [4.08, 3.49, 3.59], [7.9, 3.01, 3.09], [2.36, 3.67, 8.41], [9.42, 7.01, 8.04], [4.39, 5.96, 9.54], [1.25, 0.21, 4.6], [3.06, 5.91, 3.51], [1.48, 5.45, 10.47], [8.32, 4.03, 5.85], [7.19, 8.28, 6.98], [10.81, 4.74, 7.24], [5.66, 7.1, 2.43], [5.71, 10.88, 10.86], [7.89, 0.33, 4.99], [9.72, 9.91, 7.03], [7.36, 0.48, 2.09], [1.69, 0.33, 1.96], [5.3, 2.03, 1.53], [7.42, 6.98, 9.86], [0.63, 5.95, 1.79], [8.05, 1.64, 7.94], [0.38, 10.73, 8.94], [6.72, 8.96, 4.04], [8.19, 4.7, 9.0], [4.54, 9.64, 1.97], [3.63, 7.79, 7.58], [5.2, 10.77, 5.83], [4.1, 0.72, 3.7], [5.66, 10.21, 8.26], [1.54, 8.8, 3.21], [1.49, 6.99, 6.16], [8.76, 9.59, 9.77], [10.13, 2.75, 9.48], [3.38, 4.62, 6.03], [3.07, 7.33, 0.96], [10.17, 3.36, 1.14], [10.22, 5.42, 4.09], [4.59, 2.36, 8.36], [8.35, 7.17, 3.03], [7.62, 1.9, 10.88], [4.74, 4.7, 1.03], [7.32, 8.79, 1.35], [2.03, 9.63, 6.71], [9.82, 5.99, 10.46], [6.12, 4.93, 7.04], [10.53, 2.12, 6.45], [10.43, 2.17, 3.62]], "Si": [[6.98, 8.01, 2.71], [3.0, 2.14, 8.5], [8.72, 6.22, 9.27], [3.19, 4.57, 4.42], [4.65, 9.68, 0.37], [6.64, 4.1, 5.78], [0.37, 6.65, 0.18], [0.92, 10.33, 3.17], [2.57, 8.12, 6.34], [6.46, 1.12, 0.86]]}}, "density": {"method": "The volume that VASP's r²SCAN+rVV10 gave after the learned potential's quench.", "known_error": "It was 4% from the measured density (root mean square) in 45 oxide glasses and dense films.", "g_per_cm3": 5.78}, "thermal_conductivity": {"method": "Calculated by the harmonic theory of Allen and Feldman, in r²SCAN+rVV10 without spin, by our plane-wave PAW DFT code. That relaxed the cell's atoms again at its volume, to 0.003 eV/Å, and found its force constants by perturbation theory, at 500 eV and Γ. They were interpolated to 4×4×4 wavevectors, with the long-ranged forces of the Born charges. A mode's diffusivity sums its couplings to the others by the heat flux, and we gave that sum's delta function a Gaussian's standard deviation of 1.1 meV, which is four spacings of the lower half of the modes. The modes have Bose–Einstein statistics, and the structure is frozen at every temperature. Anharmonicity, the long free paths of sound waves, any electrons' heat and a film's interfaces are left out.", "known_error": "It usually reads low, and it failed its check on films. For about 55 bulk oxide glasses at room temperature, it gave a median 0.8 of the measured value, and 0.65 to 1.1 for eight in ten. About a quarter of those were measured as diffusivities, which we multiplied by our own heat capacities. For 19 oxide and nitride films the median was 0.8 too, but that range was 0.5 to 1.6, and it predicted the changes between one laboratory's films no better than assuming none. In–Zn and In–Ga–Zn oxides read 0.45 to 0.75, and no oxide of Hf or Zr could be checked. Other temperatures are nearly unchecked, and the cold values can be much lower still, as Si₃N₄'s was at 100 K.", "at_300_k_w_per_m_k": 0.661, "along_x_y_and_z_at_300_k_w_per_m_k": [0.683, 0.642, 0.659], "by_temperature_w_per_m_k": {"100 K": 0.386, "150 K": 0.499, "200 K": 0.574, "250 K": 0.625, "300 K": 0.661, "400 K": 0.706, "500 K": 0.732, "600 K": 0.747}}, "dielectric_response": {"method": "Perturbation theory in r²SCAN+rVV10 by our DFT code, on a shifted 2×2×2 mesh, with the ions' part from the harmonic modes at Γ. One soft mode can dominate that part in a cell.", "known_error": "These weren't themselves checked against measurements. In 356 oxide cells both constants were a median 2% above those of a method in VASP, whose static constant erred by about 25% against measured oxides. That one was 1.6 to 1.8 times too high for five of nine films with much La or Zr, and only 0.4 to 0.6 of the four highest measured constants, those of Nb₂O₅, SrTa₂O₆, LaLuO₃ and a bismuth borate.", "electronic_dielectric_constant": 3.78, "static_dielectric_constant": 12.7, "mean_born_charges_e": {"In": 3.24, "O": -1.99, "Si": 3.27}}, "run_times": ["r²SCAN+rVV10 relaxation, perturbation theory with a field and Allen–Feldman sums in our DFT code (100 atoms): 592 s on 16 vCPUs (AMD EPYC)."]}